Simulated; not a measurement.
{"formula": "Y2WO6", "space_group": "P2_12_12_1", "property": "surface energy and band edges", "of": {"face": "(0 1 0)", "termination": "half a plane of Y, with 4 O at 0.58 Å, 3 O at 1.06 Å, YO at 1.20 Å, Y at 1.38 Å, 3 O at 1.69 Å, W2O at 1.91 Å, W2O at 2.31 Å, 3 O at 2.54 Å, Y at 2.85 Å, YO at 3.03 Å, 3 O at 3.17 Å, 4 O at 3.64 Å, 4 Y at 4.26 Å and 4 O at 4.87 Å beneath it as cut"}, "method": {"name": "r²SCAN on a slab, with HSE06 for the band edges that are marked so", "program": "dft", "known_error": "In our tests on ten faces, ionisation energies were on average 0.4 eV off in HSE06 and 0.8 in r²SCAN, and up to 1.1 and 1.7 too low (MgO), and seven faces' affinities 0.3 and 0.4 eV off on average, and up to 0.9 and 1.2; the surface energy is untested."}, "notes": ["The band edges are the crystal's own, and leave out the face's states in the gap.", "The cut leaves half of one plane on each side, and a face that ends in a whole plane can have very different values.", "The cut breaks 22.1 Y–O (2.21 to 2.95 Å) bonds per nm², for the two new faces together.", "The slab is bare and stoichiometric. A learned potential (PET-OMat) chose its cut and starting positions, from which r²SCAN relaxed it, with its middle held. A reconstruction may have been missed.", "The values leave out spin–orbit coupling.", "The remaining notes are on the crystal's structure and ground state.", "A real form can lie above another if it is made at high pressure or temperature. DFT can also misrank two forms, as r²SCAN puts rutile above anatase, and hcp Co above bcc.", "In a wide-gap oxide of Ti, V, Nb, Ta, Mo or W, the gap in r²SCAN is typically 0 to 15% below the measured edge of absorption, by our tests."], "caution": "Some of these results are doubtful; see the notes after them.", "structure": {"cell": {"a": 5.231, "b": 8.58, "c": 20.807}, "sites": [["Y", "4a", 0.0083, 0.2478, 0.3006], ["Y", "4a", 0.0397, 0.7447, 0.932], ["Y", "4a", 0.0426, 0.0859, 0.0652], ["Y", "4a", 0.0886, 0.1041, 0.8347], ["W", "4a", 0.0142, 0.4773, 0.811], ["W", "4a", 0.0674, 0.4812, 0.0569], ["O", "4a", 0.1228, 0.8266, 0.6331], ["O", "4a", 0.1025, 0.8171, 0.4014], ["O", "4a", 0.179, 0.6218, 0.753], ["O", "4a", 0.1786, 0.1092, 0.3804], ["O", "4a", 0.1851, 0.0456, 0.502], ["O", "4a", 0.2074, 0.4517, 0.6212], ["O", "4a", 0.2139, 0.3793, 0.5025], ["O", "4a", 0.2081, 0.1263, 0.6407], ["O", "4a", 0.2262, 0.3181, 0.7784], ["O", "4a", 0.2407, 0.3249, 0.016], ["O", "4a", 0.2279, 0.4455, 0.3711], ["O", "4a", 0.2456, 0.0283, 0.2503]], "relaxed_in": "r²SCAN", "starting_structure": "a measured one from the Crystallography Open Database", "slab": {"atoms": 216, "thickness_A": 25.7, "surface_cell": {"a": 5.23, "b": 20.81, "gamma": 90.0}}}, "values": {"surface_energy_J_per_m2": 1.14, "ionisation_energy_eV": 6.03, "electron_affinity_eV": 2.29, "ionisation_energy_hse06_eV": 6.78, "electron_affinity_hse06_eV": 1.96, "gap_at_face_eV": 3.46, "filled_surface_states_above_valence_top_eV": 0.28, "tensile_surface_stress_averaged_over_directions_N_per_m": -0.6, "outer_atoms_move_out_from_slab_middle_A": {"Y": {"least": -1.04, "greatest": -0.33}}}, "ground_state": {"method": "r²SCAN", "program": "dft", "energy_above_hull_meV_per_atom": 25, "magnetic_order": "none"}, "notes_on_the_results": {"notes": ["Relaxing moves Y atoms by up to 1.2 Å, so the values are of a face that has rearranged, and may no longer end as it was cut.", "The surface stress isn't converged with thickness: a thinner slab gives -0.8 N/m.", "The remaining notes are on the crystal's structure and ground state.", "The crystal lies 25 meV per atom above another structure of this formula, one from the Materials Project in space group P2/c."]}, "run_times": {"this_property": ["The learned potential PET-OMat, first guess at the structure, which DFT may not use (72 atoms): 20 s on 4 vCPUs (AMD EPYC).", "The learned potential PET-OMat, screening and relaxations of candidate slabs, 5 runs: from 13 s (at most 128 atoms) to 15 min (at most 200 atoms, 4 faces) on 16 vCPUs (AMD EPYC), summing to 31 min.", "r²SCAN relaxation in a fixed cell (144 atoms, 4 k-points, cell with vacuum, 13 steps): 3.1 min on 16 vCPUs (AMD EPYC).", "r²SCAN single point, 3 runs: from 58 s (72 atoms, 16 k-points) to 5.5 min (144 atoms, 4 k-points, cell with vacuum) on 4 vCPUs, summing to 8.9 min.", "r²SCAN relaxation in a fixed cell, 5 runs (cell with vacuum): from 61 s (72 atoms, 8 k-points, 11 steps) to 3.1 min (216 atoms, 4 k-points, 9 steps) on 16 vCPUs (AMD EPYC), summing to 9.5 min.", "r²SCAN single point, 8 runs: from 16 s (72 atoms, 6 k-points, cell with vacuum) to 1.8 min (216 atoms, 4 k-points, cell with vacuum) on 16 vCPUs, summing to 7.5 min.", "r²SCAN single point with band energies, 3 runs: from 15 s (72 atoms, 8 k-points, bands at 1 k-point) to 6.6 min (216 atoms, 4 k-points, bands at 13 k-points, cell with vacuum) on 16 vCPUs (AMD EPYC), summing to 11 min.", "HSE06 single point with band energies (72 atoms, 8 k-points, bands at 2 k-points): 64 s on 32 vCPUs (AMD EPYC).", "HSE06 single point, 2 runs (cell with vacuum): 2.0 min (72 atoms, 6 k-points) and 5.0 min (144 atoms, 3 k-points) on 16 vCPUs (AMD EPYC).", "Together these used 19 vCPU-hours.", "These runs were for 4 cuts of its faces together."]}}